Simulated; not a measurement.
{"formula": "BaZnSnS4", "space_group": "Fdd2", "property": "Bader charges", "method": {"name": "r²SCAN+rVV10, with Bader's analysis of the density", "program": "our DFT code", "known_error": "In our tests on over 100 crystals, our DFT code's and VASP's mean charges of an element differed by 0.01 e in the median, and by about 0.3 e at most, in perchlorates, where our DFT code's match a calculation with all the electrons."}, "notes": ["A Bader charge is not an oxidation state: in a salt it's usually smaller, and in an alloy it also counts how the atoms share the space.", "Our own script averages the atoms' charges, and gives any maximum of the density on a bond between two like atoms of a non-metal or metalloid to those atoms.", "The values leave out spin–orbit coupling.", "The remaining notes are on the crystal's structure and ground state.", "The gap in r²SCAN+rVV10 is typically 20 to 30% too narrow, by our tests."], "structure": {"cell": {"a": 21.391, "b": 21.868, "c": 12.689}, "sites": [["Ba", "8a", 0, 0, 0.0034], ["Ba", "8a", 0, 0, 0.5], ["Ba", "16b", 0.001, 0.2482, 0.0019], ["Zn", "16b", 0.0723, 0.1253, 0.2143], ["Zn", "16b", 0.1115, 0.1246, 0.7501], ["Sn", "16b", 0.0701, 0.375, 0.2917], ["Sn", "16b", 0.1132, 0.3757, 0.752], ["S", "16b", 0.0277, 0.3759, 0.6327], ["S", "16b", 0.0327, 0.124, 0.8718], ["S", "16b", 0.0457, 0.1261, 0.3886], ["S", "16b", 0.0482, 0.3742, 0.1083], ["S", "16b", 0.1248, 0.4573, 0.3776], ["S", "16b", 0.1263, 0.4569, 0.8791], ["S", "16b", 0.125, 0.0431, 0.1294], ["S", "16b", 0.1245, 0.0432, 0.6266]], "relaxed_in": "r²SCAN+rVV10", "starting_structure": "a measured one from the Crystallography Open Database"}, "values": {"mean_charges_e": {"Ba": 1.54, "Zn": 0.95, "Sn": 1.59, "S": -1.02}, "mean_basin_volumes_Å3": {"Ba": 26.7, "Zn": 13.5, "Sn": 18.1, "S": 31.1}}, "ground_state": {"method": "r²SCAN+rVV10", "program": "our DFT code", "energy_above_hull_meV_per_atom": 10, "magnetic_order": "none"}, "run_times": {"this_property": ["Our DFT code, r²SCAN+rVV10 single point with Bader charges (56 atoms, 3×3×3 k-mesh): 81 s on 16 vCPUs (AMD EPYC)."]}}